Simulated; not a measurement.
{"formula": "Sc2GaS4", "space_group": "Fd-3m", "property": "optical response and colour of a metal", "method": {"name": "r²SCAN", "program": "dft", "known_error": "In our tests on 21 metals, its reflectance near 633 nm missed the measured one by 4 percentage points in the median, but by 19 to 28 in copper, TiN and AuAl₂, and in an earlier test by 38 in VN."}, "notes": ["The spectrum is that of independent particles, without local fields or spin–orbit coupling. The free electrons' damping isn't calculated, but taken as 0.1 eV. The transitions between bands are smeared by 0.1 eV, and their lifetimes, which would smooth peaks and dips, are left out.", "A reflectance is a flat surface's at normal incidence, and the colour is that of its mirror reflection in daylight. They and ε are means over polarisations. The film is free-standing and has that mean ε, and the sunlight is AM1.5G. The sphere is far smaller than the wavelength, and a value for a range is a mean over photon energy.", "The lowest plasmon is taken as the first energy at which ε₁ rises through zero with an ε₂ under 2, or under 5 if that zero is sharp. The strongest peak of energy loss can lie far higher."], "values": {"unscreened_plasma_energy_of_free_electrons_eV": 2.36, "lowest_plasmon_eV": 1.48, "interband_onset_eV": null, "width_of_clear_window_above_plasmon_eV": 0.0, "reflectance_percent": {"450 nm": 23, "550 nm": 16, "633 nm": 12, "650 nm": 12}, "permittivity_at_633_nm": {"ε1": 4.2, "ε2": 0.87}, "interband_ε2": {"0.5 eV": 10, "0.75 eV": 3.4, "1 eV": 6.2, "1.25 eV": 5.8, "1.5 eV": 1.5, "2 eV": 0.81, "3 eV": 1.6, "5 eV": 6.9}, "colour_CIELAB": {"L*": 47, "a*": 0, "b*": -14, "C*": 14}, "sunlight_absorbed_by_an_opaque_piece_percent": 73, "daylight_through_a_10_nm_film_percent": 87, "absorption_of_a_small_sphere_in_water_um2_per_um3": {"400 to 700 nm": 2.4, "700 to 1350 nm": 15}, "mean_interband_ε2_from_800_to_2500_nm": 4.8}, "structure": {"origin_choice": 2, "cell": {"a": 10.471}, "sites": [["Sc", "16c", 0, 0, 0], ["Ga", "8b", 0.375, 0.375, 0.375], ["S", "32e", 0.247, 0.247, 0.247]], "relaxed_in": "r²SCAN", "starting_structure": "a calculated one from the Alexandria database"}, "ground_state": {"method": "r²SCAN", "program": "dft", "energy_above_hull_meV_per_atom": 65, "magnetic_order": "none"}, "notes_on_the_results": {"notes": ["The mean ε₁ first rises through zero at 0.95 eV, but with an ε₂ of 6.2 that is too damped to count as a plasmon. The lowest zero that is sharp, or has little loss, is the plasmon at 1.48 eV.", "Up to 8 eV, the mean ε₂ of the transitions between bands has local peaks of 6.8 at 1.1 eV, 8.9 at 3.4 eV, 7.9 at 4.6 eV and 8.4 at 5.3 eV. It is already over 1 at 0.3 eV, the lowest energy that is looked at, so no onset is given. But it falls under 1 higher up. Counting only energies below 5 eV, it stays there longest from 1.59 eV, and that stretch ends at 2.87 eV. It is over 1 at the plasmon, so no clear window, in which it would stay under 1, opens there.", "Between 0.5 and 5 eV, a small sphere of it in water absorbs with its most prominent peak at 1.38 eV, where its cross-section for each volume is 31 μm² per μm³ and ε is −1.3 + 3.3i. The sphere's plasmon needs ε₁ near −3.5 and a small ε₂."]}, "run_times": {"this_property": ["r²SCAN single point with independent-particle optics (14 atoms, 6×6×6 k-mesh, 164 bands, k·p interpolation between the k-points): 56 s on 4 vCPUs (AMD EPYC)."]}}